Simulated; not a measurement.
{"formula": "Y2NiGa", "space_group": "P4/mmm", "property": "orbital make-up of the electronic states", "method": {"name": "r²SCAN, with Löwdin's projections of the states", "program": "our DFT code", "known_error": "In our tests on 61 crystals, our DFT code and VASP agreed within 0.05 eV on a centre and 1 point on a share nine times in ten, but another choice of orbitals often changes a share by 10 to 60% of itself, and typically moves a centre by 0.1 eV, or by 0.3 for an early metal's d and 0.7 for a metal's p."}, "notes": ["Our DFT code projects the states on free atoms' orbitals, made orthogonal by Löwdin's method, and our own script averages over energy, so counts and shares are approximate.", "A shell's centre is the mean energy of the middle 80% of its filled states, over all its element's atoms, and its marks are the means around their 10% and 90% points. Its count includes its share of the bonds, so a formally empty shell has one too.", "Energies are from the Fermi level, and states are counted down to −12 eV, or −17 for Y 4d, Ga 4s and Ga 4p. A shell may have gaps between its marks, so its centre is a mean and needn't be a level. Weight in a distant band can pull a mark far out, and the centre too.", "Densities of states are of both spins, and are converged to about 5%, except beside narrow peaks and in dips. Those at the Fermi level are averaged over about 0.1 eV, so beside a steep edge they take in its tail.", "The rest of the states lies in shells that aren't named, such as most elements' outer s, or in no orbital, as between the atoms. Most metals' empty p shells aren't projected on, so their neighbours' counts and shares take in part of that weight.", "The d shell of Y is wide enough to take in part of the neighbours' states, so its weight in the filled states and at the Fermi level can be too high."], "caution": "The crystal's structure or ground state is in some doubt; see the notes after the results.", "values": {"filled_shells": {"Y 4d": {"electrons_per_atom": 2.2, "centre_eV": -2.07, "lower_mark_eV": -4.8, "upper_mark_eV": -0.4}, "Ni 3d": {"electrons_per_atom": 8.9, "centre_eV": -1.8, "lower_mark_eV": -2.4, "upper_mark_eV": -1.0}, "Ga 4s": {"electrons_per_atom": 1.2, "centre_eV": -6.35, "lower_mark_eV": -7.7, "upper_mark_eV": -3.6}, "Ga 4p": {"electrons_per_atom": 2.3, "centre_eV": -1.98, "lower_mark_eV": -4.8, "upper_mark_eV": -0.5}}, "states_at_the_fermi_level_per_eV_per_atom": 0.49, "mean_states_per_eV_per_atom_in_ranges_from_the_fermi_level": {"−1.5 to 0 eV": 0.77, "−0.3 to 0 eV": 0.54, "0 to 0.3 eV": 0.55, "0 to 1.5 eV": 0.67}, "shares_at_the_fermi_level_percent": {"Y 4d": 45, "Ni 3d": 22, "Ga 4p": 21, "Ga 4s": 1, "the rest": 10}, "states_at_the_fermi_level_per_eV_per_atom_of_its_element": {"Y 4d": 0.45, "Ni 3d": 0.43, "Ga 4s": 0.029, "Ga 4p": 0.41}}, "structure": {"cell": {"a": 3.441, "c": 7.105}, "sites": [["Y", "2g", 0, 0, 0.232], ["Ni", "1c", 0.5, 0.5, 0], ["Ga", "1d", 0.5, 0.5, 0.5]], "relaxed_in": "r²SCAN", "starting_structure": "a calculated one from the Alexandria database"}, "ground_state": {"method": "r²SCAN", "program": "our DFT code", "energy_above_hull_meV_per_atom": 87, "magnetic_order": "antiferromagnetic", "kind_of_order_is_decided_in_this_method": false}, "notes_on_the_results": {"notes": ["Within 1.5 eV of the Fermi level the density of states, per eV and atom and averaged over about 0.1 eV, is highest (1.58) at the lower end of that range. Within 1.5 eV of the Fermi level it is lowest (0.47) at +0.05 eV.", "The remaining notes are on the crystal's structure and ground state.", "Another structure of this formula, one from Alexandria in space group P2_1/m, lies 44 meV per atom below the crystal.", "The magnetic order is undecided, since the lowest states are too close to rank with confidence. Only some starts reach its moments, and DFT often gives such a metal moments that the real one lacks, so this one's may not be real."]}, "run_times": {"this_property": ["Our DFT code, r²SCAN single point with density of states, 2 runs (8 atoms, 1,960-point k-mesh for the density of states, spin-polarised): 11 s (245 k-points) and 34 s (968 k-points) on 16 vCPUs."]}}